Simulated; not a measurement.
{"formula": "Zr6MoPd", "space_group": "I4/mmm", "property": "relaxed structure and formation energy", "method": {"name": "r²SCAN", "program": "dft", "known_error": "On alloys and other crystals with few anions or none in our tests, it missed measured formation enthalpies by 0.05 eV per atom and volumes by 1.5% on average. Its competing phases and elements may have used any of our builds. Put on one zero, their energies agreed within 0.13 meV per atom in nine of ten, but about one magnetic run in fifty ended in another state."}, "notes": ["A learned potential took the relaxation's first steps, and DFT finished it. No distortion of lower symmetry was looked for, except any that an order of spins or orbitals brings, so the crystal may be unstable against one.", "The hull is built from a list of measured and predicted phases of these elements, in the same method. Most of those were relaxed by a learned potential and then loosely by DFT, which in a few left the potential's cell as it was.", "In our tests the cohesive energies of 22 transition metals missed by 0.4 eV per atom on average, and a compound carries its elements' errors in proportion.", "The states at the Fermi level are averaged over about 0.1 eV.", "A label such as Zr1 counts that element's sites, in the structure's order.", "The formation energy is relative to ω-Zr (lower in r²SCAN than its usual form), bcc Mo and fcc Pd (ferromagnetic in r²SCAN, unlike the real metal; the moments lower that metal by about 10 meV per Pd atom).", "Our list of phases has no other structure of this formula, so none was compared."], "structure": {"cell": {"a": 4.707, "c": 15.003}, "sites": [["Zr", "4e", 0, 0, 0.2429], ["Zr", "8g", 0, 0.5, 0.1101], ["Mo", "2a", 0, 0, 0], ["Pd", "2b", 0, 0, 0.5]], "relaxed_in": "r²SCAN", "before_relaxation": {"source": "a calculated one from the Alexandria database", "space_group": "I4/mmm", "cell": {"a": 4.726, "c": 14.975}, "sites": [["Zr", "4e", 0, 0, 0.2444], ["Zr", "8g", 0, 0.5, 0.1107], ["Mo", "2a", 0, 0, 0], ["Pd", "2b", 0, 0, 0.5]]}}, "values": {"formation_energy_eV_per_atom": -0.142, "energy_above_hull_meV_per_atom": 67, "cohesive_energy_eV_per_atom": 5.63, "band_gap_eV": 0.0, "states_at_fermi_level_per_eV_per_atom": 1.12, "unenhanced_sommerfeld_coefficient_mJ_per_K2_per_mol_of_atoms": 2.65, "density_g_per_cm3": 7.49, "volume_Å3_per_atom": 20.77, "magnetic_order": "none", "dimensions_of_bonding": 3, "is_polar": false, "nearest_neighbours_Å": {"Zr–Mo": 2.87, "Zr–Pd": 2.87, "Zr–Zr": 3.08}, "neighbours": {"Zr1": "12 Zr (4 at 3.08, 4 at 3.23 and 4 at 3.33 Å)", "Zr2": "2 Mo at 2.87 Å, 2 Pd at 2.87 Å and 9 Zr at 3.08 to 3.33 Å", "Mo": "8 Zr at 2.87 Å and 4 Pd at 3.33 Å", "Pd": "8 Zr at 2.87 Å and 4 Mo at 3.33 Å [distorted cuboctahedron]"}, "lowest_mixture_of_other_formulas": [{"formula": "Zr", "share_of_atoms": 0.438}, {"formula": "Zr2Pd", "space_group": "I4/mmm", "share_of_atoms": 0.375, "formation_energy_eV_per_atom": -0.49, "structure_is_from": "the Materials Project"}, {"formula": "ZrMo2", "space_group": "Fd-3m", "share_of_atoms": 0.188, "formation_energy_eV_per_atom": -0.13, "structure_is_from": "the Materials Project"}], "energy_above_that_mixture_meV_per_atom": 67}, "notes_on_the_results": {"notes": ["No lower state came from starting with parallel or opposed spins."]}, "run_times": {"relaxation_and_ground_state": ["The learned potential PET-MAD, first guess at the structure, which DFT may not use (8 atoms): 11 s on 4 vCPUs (AMD EPYC).", "r²SCAN single point, 12 runs (8 atoms): from 7 s (243 k-points, light settings) to 30 s (243 k-points, spin-polarised, light settings) on 4 vCPUs (AMD EPYC), summing to 2.7 min.", "r²SCAN relaxation (8 atoms, 243 k-points, 6 steps): 16 s on 4 vCPUs (AMD EPYC).", "r²SCAN single point with band energies (8 atoms, 288 k-points, bands at 128 k-points): 9 s on 4 vCPUs (AMD EPYC).", "Together these used 13 vCPU-minutes."]}}